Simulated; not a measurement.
{"formula": "Sc6Ni2Ge", "space_group": "Immm", "property": "plasma frequency and Fermi velocity", "method": {"name": "r²SCAN", "program": "The DFT code and BoltzTraP2 26.3.1", "known_error": "In our tests on 28 metals, its plasma frequencies missed the measured ones by 13% in the median and were mostly too high, most of all in the magnets Fe and FeSn, at 1.7 and 2.6 times the measured."}, "notes": ["BoltzTraP2 interpolated the bands from 729 irreducible k-points. The sums over the Fermi surface are at 300 K, without spin–orbit coupling. The plasma frequency is Drude's, unscreened. All electrons are taken to have one mean free path λ, which isn't calculated. Correlations that make electrons heavier are left out."], "values": {"plasma_frequency_eV": 1.39, "rms_fermi_velocity_1e5_m_per_s": 1.63, "resistivity_times_mean_free_path_1e-16_ohm_m2": 45.4, "lowest_plasma_frequency_eV": 1.27, "highest_plasma_frequency_eV": 1.48, "resistivity_times_mean_free_path_along_best_axis_1e-16_ohm_m2": 41.2, "resistivity_times_mean_free_path_along_worst_axis_1e-16_ohm_m2": 51.7}, "structure": {"cell": {"a": 8.667, "b": 8.781, "c": 9.244}, "sites": [["Sc", "8l", 0, 0.2975, 0.2309], ["Sc", "8m", 0.1997, 0, 0.1725], ["Sc", "8n", 0.2896, 0.3181, 0], ["Ni", "4g", 0, 0.1483, 0], ["Ni", "4i", 0, 0, 0.3689], ["Ge", "2b", 0, 0.5, 0.5], ["Ge", "2d", 0.5, 0, 0.5]], "relaxed_in": "r²SCAN", "starting_structure": "a calculated one from the Alexandria database"}, "ground_state": {"method": "r²SCAN", "program": "dft", "energy_above_hull_meV_per_atom": 41, "magnetic_order": "none"}, "notes_on_the_results": {"notes": ["The plasma frequency is 1.48 eV along b, 1.42 along a and 1.27 along c, with a root mean square of 1.39. On their own k-mesh, these sums have 0.55 states per eV and atom at the Fermi level.", "The resistivity times λ is 41.2 × 10⁻¹⁶ Ω m² along b, 44.6 along a and 51.7 along c, with a harmonic mean of 45.4."]}, "run_times": {"this_property": ["r²SCAN single point with band energies, 7 runs (18 atoms, 5×5×5 k-mesh): from 10 s (bands at 46 k-points) to 61 s (bands at 729 k-points) on 16 vCPUs, summing to 4.2 min.", "BoltzTraP2, band interpolation and Boltzmann transport, 4 runs (18 atoms, 11 bands): from 4 s (280 irreducible k-points) to 6 s (729 irreducible k-points) on 4 vCPUs (AMD EPYC), summing to 20 s.", "Together these used 69 vCPU-minutes."]}}